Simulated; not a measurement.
{"formula": "C16H20Co3N14O12", "space_group": "P-1", "property": "band gap", "method": {"name": "HSE06, without phonons or spin–orbit coupling", "program": "dft", "known_error": "In our tests on 44 magnetic insulators of 3d metals, HSE06 missed the measured gap, mostly an edge of absorption, by 0.7 eV on average, and was usually too wide."}, "notes": ["The least direct gap is taken within one spin.", "Excitations within a partly filled d shell can absorb light far below this gap.", "Coordinates of k are in the reciprocal axes of the conventional cell.", "The remaining notes are on the crystal's structure and ground state.", "r²SCAN makes azides too stable beside N₂. So an azide can seem stable though the real one would release energy by giving off N₂.", "r²SCAN+rVV10 can choose the wrong magnetic order, or give one to a crystal that really has none."], "caution": "The crystal's structure or ground state is in some doubt; see the notes after the results.", "values": {"band_gap_eV": 2.72, "gap_type": "between opposite spins", "valence_top_at": "zone-boundary point k = (0.5, −0.5, 0)", "conduction_bottom_at": "zone-boundary point k = (0, 0, 0.5)", "least_direct_gap_eV": 2.79, "least_direct_gap_at": "zone-boundary point k = (0, 0.5, 0)"}, "structure": {"cell": {"a": 8.348, "b": 8.762, "c": 9.898, "alpha": 105.59, "beta": 112.79, "gamma": 94.14}, "sites": [["Co", "1a", 0, 0, 0], ["Co", "2i", 0.0063, 0.0506, 0.6671], ["C", "2i", 0.1834, 0.3051, 0.9873], ["C", "2i", 0.2479, 0.8735, 0.8506], ["C", "2i", 0.2818, 0.4773, 0.0541], ["C", "2i", 0.3073, 0.5447, 0.9509], ["C", "2i", 0.3454, 0.5723, 0.2088], ["C", "2i", 0.3904, 0.7689, 0.8789], ["C", "2i", 0.432, 0.7313, 0.2547], ["C", "2i", 0.4547, 0.7922, 0.1475], ["O", "2i", 0.0259, 0.4522, 0.2815], ["O", "2i", 0.114, 0.2509, 0.0623], ["O", "2i", 0.1533, 0.7838, 0.4034], ["O", "2i", 0.1788, 0.2297, 0.8583], ["O", "2i", 0.1826, 0.89, 0.7191], ["O", "2i", 0.2168, 0.9377, 0.9647], ["N", "2i", 0.1359, 0.0277, 0.2301], ["N", "2i", 0.1562, 0.1186, 0.5501], ["N", "2i", 0.1862, 0.2561, 0.5567], ["N", "2i", 0.2195, 0.3898, 0.5648], ["N", "2i", 0.291, 0.0893, 0.2935], ["N", "2i", 0.3908, 0.6984, 0.9976], ["N", "2i", 0.4389, 0.1484, 0.3515], ["H", "2i", 0.0617, 0.3803, 0.2084], ["H", "2i", 0.0778, 0.425, 0.3767], ["H", "2i", 0.1028, 0.6672, 0.3572], ["H", "2i", 0.2041, 0.8083, 0.5151], ["H", "2i", 0.2591, 0.4784, 0.8293], ["H", "2i", 0.3292, 0.523, 0.293], ["H", "2i", 0.3638, 0.672, 0.773], ["H", "2i", 0.4823, 0.8083, 0.3737], ["H", "2i", 0.4761, 0.0861, 0.8221], ["H", "2i", 0.5204, 0.8447, 0.9191]], "relaxed_in": "r²SCAN+rVV10", "starting_structure": "a measured one from the Crystallography Open Database"}, "ground_state": {"method": "r²SCAN+rVV10", "program": "dft", "energy_above_hull_meV_per_atom": 257, "band_gap_eV": 1.26, "magnetic_order": "ferromagnetic", "kind_of_order_is_decided_in_this_method": false}, "notes_on_the_results": {"notes": ["The valence top is in the majority spin, and the conduction bottom in the other.", "The remaining notes are on the crystal's structure and ground state.", "Its volume ends 6% smaller than in the measured structure from which it began. The calculation leaves out thermal and zero-point expansion.", "The magnetic order is undecided, since the lowest states are too close to rank with confidence."]}, "run_times": {"this_property": ["HSE06 single point with band energies (65 atoms, 18 k-points, bands at 6 k-points, spin-polarised): 1.9 min on 32 vCPUs (AMD EPYC)."]}}